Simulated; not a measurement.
{"formula": "CsTl2F7", "space_group": "Cmmm", "property": "spin–orbit splittings at the band edges", "method": {"name": "r²SCAN with spin–orbit coupling", "program": "dft", "known_error": "In our tests on 11 semiconductors with no atom heavier than tellurium, r²SCAN's split-off energies were typically 5% under the measured ones (in Carrier and Wei, arXiv:cond-mat/0403409), while its gaps are usually too narrow, and its spin splittings have had only one test against measurement (Sakano et al., arXiv:1205.3005)."}, "notes": ["The bands, and so the gap, were made self-consistent with spin–orbit coupling, with no atom moved.", "The crystal has an inversion, which with time reversal keeps every level twofold, so no band's spins are split.", "Coordinates of k are in the reciprocal axes of the conventional cell.", "The remaining notes are on the crystal's structure and ground state.", "The gap of a halide in r²SCAN is typically 25 to 35% too narrow, by our tests."], "values": {"r²SCAN_gap_without_the_coupling_eV": 2.69, "r²SCAN_gap_with_the_coupling_eV": 2.67, "valence_top_at": "zone-boundary point k = (0.5, 0.5, 0.5)", "conduction_bottom_at": "Γ", "valence_spin_splitting_meV": 0, "valence_spin_splitting_coefficient_α_eV_Å": 0, "conduction_spin_splitting_meV": 0, "conduction_spin_splitting_coefficient_α_eV_Å": 0}, "structure": {"cell": {"a": 6.855, "b": 11.577, "c": 4.383}, "sites": [["Cs", "2a", 0, 0, 0], ["Tl", "4j", 0, 0.3088, 0.5], ["F", "2c", 0.5, 0, 0.5], ["F", "4i", 0, 0.2956, 0], ["F", "8q", 0.1891, 0.1465, 0.5]], "relaxed_in": "r²SCAN", "starting_structure": "a calculated one from the Alexandria database"}, "ground_state": {"method": "r²SCAN", "program": "dft", "energy_above_hull_meV_per_atom": 0, "magnetic_order": "none"}, "notes_on_the_results": {"notes": ["Without the coupling, neither edge is a threefold level that lies clear of the other bands, so no split-off energy is given."]}, "run_times": {"this_property": ["r²SCAN+SOC single point with band energies (10 atoms, 48 k-points, with a search for the band edges over many further k-points): 6 s on 16 vCPUs (Intel Xeon)."]}}